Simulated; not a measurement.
{"material": "amorphous Sr₀.₉Si₀.₁O₁.₁ on GaN", "family": "amorphous insulators on GaN and silicon carbide", "design": {"channel": "GaN", "host": "Sr", "guest": "Si", "share": 0.1, "nitrogen": 0}, "what": "one cell of amorphous Sr₀.₉Si₀.₁O₁.₁", "formula": "Sr44O54Si5", "method": "Quenched from the melt with the learned potential PET-MAD, which also gave the vibrations, and relaxed with its cell in r²SCAN (our DFT code). The gap with vibrations is from one snapshot, so its difference from the gap at rest is noisy. A gap is at Γ. It passes over one filled level for every 20 anions, and up to as many empty ones that are spread over fewer than ten atoms. Our DFT code is version 0.2.0, and VASP is version 6.6.1, in our patched build r10. PET-MAD gives forces in two ways, as the gradient of its energy and by a quicker direct prediction, which needn't agree with it. This cell was quenched with the gradient, and the glasses in the method's own check against measurements with the direct forces. The optical permittivity is from r²SCAN in VASP.", "check_against_measurements": {"summary": "Barriers for holes were compared with 18 photoemission values from three groups, mostly of simple oxides on GaN. A change of insulator within one group's values was 0.63 eV off, against 1.03 eV for predicting no change, but among the metal oxides alone it was hardly better than predicting no change. Barriers for electrons failed the same check (1.6 eV off, no better than no change), and oxynitrides, the interface's own dipole and the other properties are unchecked.", "properties": {"barrier for holes": {"bar": "missed, with an error in a change of 0.63 eV, where 0.5 was allowed and predicting no change gives 1.03", "least_change_taken_as_resolved": "0.65 eV"}}, "failed": {"barrier for electrons": "an error in a change of 1.63 eV, against a bar of 0.50 and 1.60 for predicting no change"}}, "known_limit": "Against 12 measured cases on GaN and SiC, ten of this method's conduction edges were within about 0.8 eV, as often high as low. MgO's was about 3 eV too low, and that of an oxide of Al and Ti 1.5 eV too high. So a change in the barrier for electrons between insulators was no better than predicting none.", "caveats": ["By our own rule, a cell is partly crystallised if its cations' strongest Bragg peak is over half a perfect crystal's. Glassy ones have 0.15 to 0.4 of it, and some lie between.", "The hybrid's gaps of these glasses can miss those of real films by about 2 eV either way. Silica's is 9.9 eV against a measured 8.9 (Afanas'ev and Stesmans, 2000), and MgO's barriers on GaN are 2.3 eV for holes and 0.1 for electrons, against a measured 1.2 and 2.8 (Supardan and colleagues, 2019)."], "quench_ps": 14.1, "partly_crystallised": false, "density_g_cm3": 4.254, "optical_permittivity_zz": 3.2, "gap_ev": {"r2scan": 2.83, "hse06": 3.783, "dielectric_dependent_pbe0": 5.038, "dielectric_dependent_pbe0_with_vibrations": 4.729}, "cations": {"Si": {"anions_around": 4.0, "median_bond_angstrom": 1.642}, "Sr": {"anions_around": 5.545, "median_bond_angstrom": 2.512}}, "largest_force_left_ev_angstrom": 0.052, "structure_from_learned_potential": {"lattice_angstrom": [[12.392, 0.0, 0.0], [0.0, 12.392, 0.0], [0.0, 0.0, 12.392]], "sites_fractional": [["Si", 0.1081, 0.1606, 0.4755], ["O", 0.2814, 0.3759, 0.9006], ["Sr", 0.8474, 0.2699, 0.0047], ["Sr", 0.2718, 0.5531, 0.4835], ["Sr", 0.4172, 0.6357, 0.9562], ["Sr", 0.9354, 0.692, 0.7183], ["O", 0.9758, 0.6228, 0.1295], ["O", 0.1465, 0.177, 0.7908], ["O", 0.5785, 0.2511, 0.4894], ["O", 0.4741, 0.4681, 0.843], ["O", 0.6127, 0.4983, 0.2557], ["O", 0.4704, 0.9899, 0.9499], ["Sr", 0.1677, 0.5258, 0.8331], ["Sr", 0.6081, 0.0658, 0.4272], ["Sr", 0.7854, 0.243, 0.5377], ["O", 0.8545, 0.0876, 0.6434], ["O", 0.4656, 0.2759, 0.241], ["Sr", 0.9196, 0.5776, 0.9535], ["O", 0.5724, 0.7355, 0.9883], ["Sr", 0.2843, 0.049, 0.6248], ["Si", 0.4086, 0.393, 0.9307], ["Si", 0.2579, 0.8169, 0.1824], ["Sr", 0.7586, 0.0815, 0.1696], ["O", 0.4152, 0.4636, 0.0478], ["O", 0.6654, 0.1781, 0.0336], ["O", 0.2479, 0.7399, 0.289], ["Sr", 0.497, 0.8711, 0.1177], ["O", 0.7101, 0.2203, 0.7295], ["O", 0.7855, 0.6426, 0.5793], ["Sr", 0.1448, 0.0573, 0.1745], ["Sr", 0.183, 0.8042, 0.9386], ["Sr", 0.5367, 0.3197, 0.6667], ["Sr", 0.0218, 0.4405, 0.4909], ["Sr", 0.5754, 0.1366, 0.8664], ["Sr", 0.9478, 0.807, 0.1637], ["Sr", 0.1092, 0.2519, 0.9665], ["O", 0.5855, 0.013, 0.2429], ["O", 0.0671, 0.6861, 0.8527], ["O", 0.0961, 0.0486, 0.5464], ["Sr", 0.6378, 0.61, 0.4184], ["Sr", 0.2511, 0.3112, 0.6899], ["O", 0.7867, 0.312, 0.1874], ["Sr", 0.4322, 0.5799, 0.2502], ["O", 0.2617, 0.1682, 0.0749], ["O", 0.0023, 0.834, 0.6008], ["Sr", 0.8478, 0.4992, 0.2176], ["Sr", 0.7146, 0.8375, 0.664], ["O", 0.3261, 0.9237, 0.2184], ["O", 0.8301, 0.4324, 0.548], ["O", 0.0012, 0.4261, 0.302], ["Sr", 0.6134, 0.3751, 0.0779], ["Sr", 0.1301, 0.8714, 0.4277], ["Sr", 0.3841, 0.3067, 0.4259], ["O", 0.4662, 0.2786, 0.9571], ["O", 0.8884, 0.1609, 0.8362], ["Sr", 0.6798, 0.6604, 0.135], ["Sr", 0.1861, 0.7818, 0.6743], ["Sr", 0.8947, 0.9989, 0.4756], ["O", 0.2949, 0.8731, 0.5422], ["O", 0.0913, 0.627, 0.448], ["O", 0.107, 0.1236, 0.3491], ["Sr", 0.4713, 0.1251, 0.123], ["Sr", 0.4126, 0.8159, 0.3976], ["O", 0.7817, 0.1368, 0.3714], ["O", 0.4429, 0.6374, 0.4603], ["Sr", 0.1184, 0.5718, 0.2558], ["Sr", 0.7096, 0.8757, 0.938], ["O", 0.0036, 0.4045, 0.9173], ["O", 0.5478, 0.7456, 0.265], ["Sr", 0.4312, 0.8584, 0.8043], ["O", 0.3107, 0.6906, 0.8052], ["Sr", 0.9492, 0.243, 0.2824], ["Si", 0.7927, 0.1192, 0.7551], ["O", 0.2272, 0.9351, 0.7932], ["Sr", 0.954, 0.3478, 0.7439], ["O", 0.7716, 0.8771, 0.117], ["Sr", 0.641, 0.3133, 0.3164], ["O", 0.288, 0.4605, 0.3142], ["O", 0.7887, 0.6714, 0.3078], ["O", 0.0033, 0.2392, 0.4969], ["Sr", 0.3075, 0.3392, 0.1582], ["O", 0.4132, 0.1627, 0.7256], ["O", 0.2246, 0.2146, 0.5107], ["Sr", 0.9182, 0.7131, 0.447], ["O", 0.1089, 0.448, 0.6706], ["O", 0.9875, 0.1643, 0.1022], ["O", 0.3208, 0.7498, 0.0852], ["O", 0.6413, 0.4982, 0.6397], ["Sr", 0.6676, 0.6041, 0.8447], ["O", 0.7236, 0.0148, 0.7973], ["O", 0.8314, 0.5131, 0.7455], ["Si", 0.7706, 0.5193, 0.6281], ["O", 0.1421, 0.8578, 0.1309], ["O", 0.3795, 0.4195, 0.5871], ["Sr", 0.7133, 0.8538, 0.3038], ["O", 0.9535, 0.8734, 0.3415], ["O", 0.7066, 0.9099, 0.488], ["O", 0.739, 0.5134, 0.0147], ["Sr", 0.3121, 0.1101, 0.8886], ["O", 0.5621, 0.7464, 0.7297], ["Sr", 0.464, 0.5931, 0.6589], ["Sr", 0.0314, 0.0352, 0.7365], ["O", 0.8016, 0.746, 0.8368]]}, "structure_after_r2scan": {"lattice_angstrom": [[12.281, -0.252, -0.189], [-0.252, 12.466, -0.212], [-0.189, -0.212, 12.403]], "sites_fractional": [["Si", 0.1162, 0.1592, 0.4736], ["O", 0.2842, 0.3913, 0.8979], ["Sr", 0.843, 0.2854, 0.016], ["Sr", 0.2791, 0.5409, 0.4824], ["Sr", 0.4019, 0.6317, 0.9511], ["Sr", 0.9057, 0.7085, 0.7324], ["O", 0.9806, 0.6167, 0.1405], ["O", 0.1576, 0.1641, 0.784], ["O", 0.5751, 0.2452, 0.4919], ["O", 0.4896, 0.4605, 0.851], ["O", 0.6243, 0.5054, 0.2669], ["O", 0.4698, 0.988, 0.9451], ["Sr", 0.1525, 0.5197, 0.8302], ["Sr", 0.5783, 0.0687, 0.4037], ["Sr", 0.7738, 0.217, 0.5388], ["O", 0.844, 0.0765, 0.6471], ["O", 0.4723, 0.275, 0.2438], ["Sr", 0.9214, 0.5736, 0.9615], ["O", 0.5636, 0.7279, 0.9846], ["Sr", 0.2896, 0.0488, 0.6301], ["Si", 0.4128, 0.3948, 0.9348], ["Si", 0.2466, 0.8182, 0.17], ["Sr", 0.7574, 0.0866, 0.1647], ["O", 0.4236, 0.4677, 0.0535], ["O", 0.663, 0.1895, 0.0343], ["O", 0.2315, 0.7397, 0.2713], ["Sr", 0.4889, 0.8675, 0.1126], ["O", 0.7249, 0.2216, 0.7434], ["O", 0.8163, 0.6079, 0.5567], ["Sr", 0.1271, 0.0601, 0.1625], ["Sr", 0.1789, 0.8142, 0.9234], ["Sr", 0.5403, 0.3236, 0.6698], ["Sr", 0.0077, 0.4572, 0.5134], ["Sr", 0.5762, 0.14, 0.8657], ["Sr", 0.9418, 0.8006, 0.1708], ["Sr", 0.0911, 0.2368, 0.9508], ["O", 0.579, 0.0142, 0.2224], ["O", 0.0733, 0.6897, 0.8213], ["O", 0.1035, 0.0452, 0.5392], ["Sr", 0.652, 0.6323, 0.421], ["Sr", 0.255, 0.3095, 0.6951], ["O", 0.7864, 0.314, 0.2059], ["Sr", 0.4412, 0.5744, 0.2516], ["O", 0.2469, 0.1649, 0.0634], ["O", 0.9144, 0.8538, 0.6059], ["Sr", 0.8424, 0.5078, 0.2285], ["Sr", 0.7141, 0.8844, 0.6412], ["O", 0.3156, 0.925, 0.2203], ["O", 0.8227, 0.3987, 0.5706], ["O", 0.9937, 0.4408, 0.3247], ["Sr", 0.6104, 0.3748, 0.0895], ["Sr", 0.1738, 0.9107, 0.3876], ["Sr", 0.3839, 0.3043, 0.4247], ["O", 0.4537, 0.2772, 0.9668], ["O", 0.9054, 0.1558, 0.8413], ["Sr", 0.683, 0.6687, 0.1295], ["Sr", 0.1918, 0.7628, 0.653], ["Sr", 0.9156, 0.0048, 0.4696], ["O", 0.3031, 0.8791, 0.5351], ["O", 0.1099, 0.6371, 0.4971], ["O", 0.1189, 0.1223, 0.3455], ["Sr", 0.4724, 0.1259, 0.1136], ["Sr", 0.4359, 0.8138, 0.4094], ["O", 0.773, 0.1057, 0.372], ["O", 0.4505, 0.6332, 0.4591], ["Sr", 0.1221, 0.5685, 0.2614], ["Sr", 0.7063, 0.8657, 0.9349], ["O", 0.0014, 0.4009, 0.9195], ["O", 0.549, 0.7452, 0.2555], ["Sr", 0.4433, 0.8541, 0.7939], ["O", 0.3293, 0.6872, 0.7785], ["Sr", 0.9551, 0.2539, 0.2908], ["Si", 0.7993, 0.1167, 0.7649], ["O", 0.2244, 0.9302, 0.7799], ["Sr", 0.9339, 0.3418, 0.746], ["O", 0.7673, 0.8819, 0.1203], ["Sr", 0.6444, 0.329, 0.333], ["O", 0.2883, 0.4537, 0.3073], ["O", 0.7982, 0.6974, 0.3053], ["O", 0.0071, 0.2281, 0.4918], ["Sr", 0.3118, 0.3328, 0.1494], ["O", 0.421, 0.1687, 0.7311], ["O", 0.2342, 0.2129, 0.5143], ["Sr", 0.9399, 0.7257, 0.452], ["O", 0.1008, 0.4215, 0.6784], ["O", 0.9772, 0.1733, 0.1079], ["O", 0.3099, 0.7576, 0.0704], ["O", 0.6431, 0.5026, 0.6365], ["Sr", 0.668, 0.5933, 0.8542], ["O", 0.7238, 0.0168, 0.8074], ["O", 0.8309, 0.5184, 0.75], ["Si", 0.7748, 0.5064, 0.6279], ["O", 0.1321, 0.8611, 0.1154], ["O", 0.3851, 0.4192, 0.588], ["Sr", 0.7074, 0.8709, 0.303], ["O", 0.9849, 0.8795, 0.3457], ["O", 0.6157, 0.8953, 0.4745], ["O", 0.7463, 0.502, 0.0263], ["Sr", 0.3126, 0.1059, 0.8872], ["O", 0.5964, 0.7583, 0.7339], ["Sr", 0.4767, 0.5996, 0.6558], ["Sr", 0.0333, 0.0256, 0.7252], ["O", 0.8166, 0.7236, 0.8989]]}, "run_times": ["r²SCAN and HSE06 on the channel's crystal in our DFT code (4 atoms): 11 s on 16 vCPUs (Intel Xeon).", "melt and quench of the insulator on the channel with PET-MAD, 10 runs (284 atoms): 746 to 1,723 s each on 16 vCPUs (AMD EPYC, Intel Xeon).", "r²SCAN relaxation of the stack in our DFT code, 10 runs (374 atoms): 569 to 1,271 s each on 16 vCPUs (AMD EPYC, Intel Xeon).", "melt, quench and vibrations of the glass with PET-MAD, on its energy's gradient, 6 runs (103 atoms): 3,104 to 3,856 s each on 4 vCPUs (AMD EPYC).", "r²SCAN relaxation of the glass in our DFT code, 6 runs (103 atoms): 113 to 494 s each on 16 vCPUs (AMD EPYC).", "levels of the glass in our DFT code, once with HSE06 and twice with dielectric-dependent PBE0, 6 runs (103 atoms): 228 to 914 s each on 16 vCPUs (AMD EPYC, Intel Xeon)."]}